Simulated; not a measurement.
{"formula": "Ta5W", "space_group": "Cmmm", "property": "Bader charges", "method": {"name": "r²SCAN, with Bader's analysis of the density", "program": "our DFT code", "known_error": "In our tests on over 100 crystals, our DFT code's and VASP's mean charges of an element differed by 0.01 e in the median, and by about 0.3 e at most, in perchlorates, where our DFT code's match a calculation with all the electrons."}, "notes": ["Sites are numbered by element in the order of the structure's list, and are given only where an element's atoms differ by 0.05 e or more.", "A Bader charge is not an oxidation state: in a salt it's usually smaller, and in an alloy it also counts how the atoms share the space.", "Our own script averages the atoms' charges, and gives any maximum of the density on a bond between two like atoms of a non-metal or metalloid to those atoms.", "Electrons between the atoms, as in an electride, count as an atom's unless the density has a maximum there.", "The values leave out spin–orbit coupling."], "structure": {"cell": {"a": 4.637, "b": 13.969, "c": 3.267}, "sites": [["Ta", "2a", 0, 0, 0], ["Ta", "4i", 0, 0.3386, 0], ["Ta", "4j", 0, 0.1694, 0.5], ["W", "2c", 0.5, 0, 0.5]], "relaxed_in": "r²SCAN", "starting_structure": "a calculated one from the Alexandria database"}, "values": {"mean_charges_e": {"Ta": 0.18, "W": -0.88}, "charges_of_unlike_sites_e": {"Ta1": 0.39, "Ta2": 0.18, "Ta3": 0.06}, "mean_basin_volumes_Å3": {"Ta": 17.1, "W": 20.1}}, "ground_state": {"method": "r²SCAN", "program": "our DFT code", "energy_above_hull_meV_per_atom": 14, "magnetic_order": "none"}, "run_times": {"this_property": ["Our DFT code, r²SCAN single point with Bader charges (6 atoms, 864 k-points): 44 s on 4 vCPUs (AMD EPYC)."]}}